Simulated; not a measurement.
{"formula": "C10H12O3N2", "space_group": "P1", "property": "effective masses", "method": {"name": "r²SCAN+rVV10 without spin–orbit coupling or phonons, as the bare bands' conductivity masses, averaged over each edge's carriers at 300 K", "program": "The DFT code and BoltzTraP2 26.3.1"}, "notes": ["A carrier's mass is the harmonic mean over directions.", "The distance to the next band is the least at one k-point, among the states within 0.1 eV of the edge.", "Coordinates of k are in the reciprocal axes of the conventional cell.", "The remaining notes are on the crystal's structure and ground state.", "In a crystal of molecules, the gap in r²SCAN+rVV10 was typically 35 to 45% narrower than by G₀W₀ in our tests."], "values": {"electron_mass_mₑ": 3.0, "electron_masses_by_direction_mₑ": {"at 21° from a": 1.7, "at 10° from [1−10]": 2.6, "normal to the ab plane": 35}, "electron_density_of_states_mass_mₑ": 3.2, "effective_density_of_conduction_states_at_300_K_per_cm3": 1.4e+20, "conduction_bottom_at": "zone-boundary point k = (0, 0.5, 0)", "distance_to_the_next_conduction_band_eV": 0.32, "hole_mass_mₑ": 9.4, "hole_masses_by_direction_mₑ": {"at 6° from a": 4.8, "at 7° from the normal to the ac plane": 15, "at 13° from c": 22}, "hole_density_of_states_mass_mₑ": 12, "effective_density_of_valence_states_at_300_K_per_cm3": 1e+21, "valence_top_at": "zone-boundary point k = (0, 0, 0.5)", "distance_to_the_next_valence_band_eV": 0.05}, "structure": {"cell": {"a": 4.699, "b": 6.052, "c": 9.84, "alpha": 73.67, "beta": 84.32, "gamma": 79.02}, "sites": [["C", "1a", 0, 0, 0], ["C", "1a", 0.0119, 0.4724, 0.3164], ["C", "1a", 0.0481, 0.8953, 0.8734], ["C", "1a", 0.0871, 0.4636, 0.4645], ["C", "1a", 0.1665, 0.2492, 0.2786], ["C", "1a", 0.3512, 0.5996, 0.6059], ["C", "1a", 0.5182, 0.7836, 0.5884], ["C", "1a", 0.6244, 0.3819, 0.9418], ["C", "1a", 0.6546, 0.9381, 0.5756], ["C", "1a", 0.8775, 0.8253, 0.1266], ["H", "1a", 0.1108, 0.0933, 0.3557], ["H", "1a", 0.1026, 0.2551, 0.1741], ["H", "1a", 0.1206, 0.0215, 0.7801], ["H", "1a", 0.2055, 0.0352, 0.0252], ["H", "1a", 0.1514, 0.626, 0.6707], ["H", "1a", 0.2141, 0.739, 0.8977], ["H", "1a", 0.2899, 0.7016, 0.1912], ["H", "1a", 0.4019, 0.2375, 0.274], ["H", "1a", 0.4766, 0.4286, 0.6544], ["H", "1a", 0.7752, 0.0753, 0.5677], ["H", "1a", 0.777, 0.4813, 0.3205], ["H", "1a", 0.846, 0.8494, 0.8526], ["O", "1a", -0.0063, 0.3348, 0.5703], ["O", "1a", 0.2735, 0.6034, 0.4652], ["O", "1a", 0.6158, 0.8195, 0.141], ["N", "1a", 0.0789, 0.677, 0.2096], ["N", "1a", 0.7988, 0.2128, 0.9688]], "relaxed_in": "r²SCAN+rVV10", "starting_structure": "a measured one from the Crystallography Open Database"}, "ground_state": {"method": "r²SCAN+rVV10", "program": "dft", "energy_above_hull_meV_per_atom": 319, "magnetic_order": "none"}, "notes_on_the_results": {"notes": ["The remaining notes are on the crystal's structure and ground state.", "Its volume ends 7% smaller than in the measured structure from which it began. The calculation leaves out thermal and zero-point expansion."], "on_the_method": {"known_error": "We have no test on crystals of molecules or on bands as narrow as its electrons' and holes', whose masses depend strongly on the functional, and whose real carriers often hop as small polarons."}}, "run_times": {"this_property": ["r²SCAN+rVV10 single point with band energies, 5 runs (27 atoms, 40 k-points): from 7 s (bands at 20 k-points) to 22 s (bands at 320 k-points) on 16 vCPUs (AMD EPYC), summing to 89 s.", "BoltzTraP2, band interpolation and Boltzmann transport (27 atoms, 5 bands, 395 irreducible k-points): 8 s on 4 vCPUs (AMD EPYC).", "Together these used 24 vCPU-minutes."]}}